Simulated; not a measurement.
{"formula": "Fe2SnI8", "space_group": "C2/m", "property": "altermagnetism and spin splitting", "method": {"name": "r²SCAN+U+rVV10 (U = 2.5 eV on Fe)", "program": "dft", "known_error": "Its classing of a given order agreed with a second analysis for all 137 antiferromagnets in our tests, so it is as sure as the calculated order and structure."}, "notes": ["These values belong to the calculated collinear order, which may well not be the real one, and another order would have others.", "The values leave out spin–orbit coupling.", "The remaining notes are on the crystal's structure and ground state.", "In our tests on five chlorides and bromides, the gap in r²SCAN with a U was up to 1.5 eV too narrow.", "r²SCAN+U+rVV10 can choose the wrong magnetic order, or give one to a crystal that really has none."], "values": {"is_altermagnet": false, "largest_spin_moment_within_a_sphere_μB": 3.79}, "structure": {"cell": {"a": 14.996, "b": 8.537, "c": 7.058, "beta": 94.57}, "sites": [["Fe", "4i", 0.1782, 0, 0.6246], ["Sn", "2a", 0, 0, 0], ["I", "4i", 0.1799, 0, 0.2609], ["I", "4i", 0.3387, 0, 0.7569], ["I", "8j", 0.0912, 0.2398, 0.7398]], "relaxed_in": "r²SCAN+U+rVV10 (U = 2.5 eV on Fe)", "starting_structure": "a calculated one, made by putting other elements into a structure from the Materials Project or the Crystallography Open Database and relaxing it with the learned potential PET-OMat"}, "ground_state": {"method": "r²SCAN+U+rVV10", "program": "dft", "energy_above_hull_meV_per_atom": 116, "magnetic_order": "antiferromagnetic"}, "notes_on_the_results": {"notes": ["In the calculated order, spins are opposed in all of the Fe–Fe pairs at 5.15 Å and in all at 5.49 Å. The real crystal's pattern can be another.", "It isn't an altermagnet, since an inversion takes one spin's atoms to the other's, which makes the two spins' bands the same at every k-point. None of the orders that were searched is one."]}}